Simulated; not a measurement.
{"formula": "Ba3BiZr2O9", "space_group": "P-3m1", "property": "magnetic moments under pressure", "method": {"name": "r²SCAN, from cells of slightly less and more volume with the shape and atoms relaxed, at 0 K", "program": "dft", "known_error": "In our tests of r²SCAN on three strongly magnetic metals, the net moment's fall with pressure was within 12% of the measured one in two of them, but three times too small in YFe₂, and in 29 crystals whose d ln m/d ln V was 1 or more, another meta-GGA found no magnetic order in half, and typically differed by a factor of two in the rest."}, "notes": ["The values leave out spin–orbit coupling.", "The remaining notes are on the crystal's structure and ground state.", "Without a U, r²SCAN can turn an insulating oxide or halide with moments into a metal.", "r²SCAN can give a metal moments that are too large, or that the real one lacks, and can choose the wrong order."], "caution": "The crystal's structure or ground state is in some doubt; see the notes after the results.", "structure": {"cell": {"a": 6.028, "c": 7.392}, "sites": [["Ba", "1a", 0, 0, 0], ["Ba", "2d", "1/3", "2/3", 0.3347], ["Bi", "1b", 0, 0, 0.5], ["Zr", "2d", "1/3", "2/3", 0.8399], ["O", "3e", 0.5, 0, 0], ["O", "6i", 0.1718, 0.8282, 0.6746]], "relaxed_in": "r²SCAN", "starting_structure": "a calculated one from the Alexandria database"}, "values": {"log_moment_slope_with_log_volume": 0.15, "hydrostatic_bulk_modulus_GPa": 145}, "ground_state": {"method": "r²SCAN", "program": "dft", "energy_above_hull_meV_per_atom": 50, "magnetic_order": "ferromagnetic", "kind_of_order_is_decided_in_this_method": false}, "notes_on_the_results": {"notes": ["With 2% less and more volume (steps of 0.02 in ln V), and the shape and atoms relaxed, in the same magnetic order, the pressure changes by +3.03 and −2.76 GPa, which is a bulk modulus of 145 GPa. Each 1% of volume changes a by 0.33% and c by 0.34%.", "The integral of the spin density's size, which is 0.08 μB per atom, changes by −0.30% when squeezed and by +0.29% when stretched, so d ln m/d ln V is 0.15. The net moment changes by −0.001 and +0.001 μB per formula unit.", "The remaining notes are on the crystal's structure and ground state.", "The magnetic order is undecided, since a rougher run with opposed spins, which are slight within the atomic spheres, ended near or below parallel spins and wasn't followed up.", "By the formula's charges, its Bi has a partly filled s shell, so in the real crystal those ions may split into two valences, and have no moments. In our tests the lowest forms of BaBiO₃, SrBiO₃ and BiO₂ had two Bi sites and no moments."]}, "run_times": {"this_property": ["r²SCAN relaxation in a fixed cell, 5 runs (15 atoms, 448 k-points, spin-polarised): from 22 s (3 steps) to 49 s (5 steps) on 16 vCPUs, summing to 2.9 min."]}}